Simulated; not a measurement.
{"material": "amorphous B₅₀Y₂₉Mg₁₂Ti₉ oxide", "family": "silicate glasses and oxynitrides", "design": {"base": "B", "second": "Mg", "second_percent": 12, "third": "Ti", "third_percent": 9, "fourth": "Y", "fourth_percent": 29, "nitrogen": 0}, "nominal_atomic_percent": {"B": 20.12, "Mg": 4.83, "O": 59.76, "Ti": 3.62, "Y": 11.67}, "method": "One cell of this glass, which learned potentials quenched from the melt and DFT then relaxed. One cell's values scatter about the glass's. Springs kept the hot anions from pairing. So fast a quench leaves more disorder than a real glass has, and the composition may really crystallise or unmix. VASP then calculated the cells in r²SCAN+rVV10 at one k-point, without spin. A cell counts as relaxed if no force is over 0.15 eV/Å. A learned potential proposes how the ions follow a strain or a field, and directions in which it slides are pinned. That can leave one cell's modulus a fifth too high. The moduli are Voigt's averages, an upper bound. Neighbours are counted within 1.32 times the cation's usual distance to its three nearest anions, and their means are over the cations. The mean bond length averages each kind of bond's median. The formation energy is from the elements' crystals and molecules, whose runs had their own cutoff and k-meshes, with no correction. The electrons' responses are plain r²SCAN's. The spectrum is of independent electrons on a finer mesh, with the empty bands raised by HSE06's shift. Tauc's line is fitted where α is 30,000 to 100,000 per cm, and no gap is given where it ends well below the cells' lowest transitions. The index is at 633 nm, from ε∞ in a finite field, with that spectrum's dispersion.", "check_against_measurements": {"summary": "Against measurements on dense films and bulk glasses of oxides and oxynitrides, this method's mean error, and its root-mean-square error in a change, were: density 1% low and 5% (45 cases); Young's modulus 18% low and 21% (29 cases); index 1% high and 3% (34 cases); dielectric constant κ 3% low and 37% (76 cases); Tauc gap 13% low and 23% (31 cases, and 1 with no value). Over amorphous materials of all sorts, they were 1% high and 2% for 50 bond lengths, and 1% high and 13% for 53 coordination numbers. No formation energy or thermal conductivity was compared.", "properties": {"density": {"bar": "met", "least_change_taken_as_resolved": "12%"}, "Young's modulus": {"bar": "missed, with an error in a change of 21% (23% among films), against a bar of 11% and 64% for predicting no change", "least_change_taken_as_resolved": "26%"}, "refractive index": {"bar": "missed, with an error in a change of 4.1% among films, against a bar of 3.5% and 19% for predicting no change", "least_change_taken_as_resolved": "7%"}, "dielectric constant κ": {"bar": "missed, with an error in a change of 37% (45% among films), against a bar of 15% and 90% for predicting no change", "least_change_taken_as_resolved": "57%"}, "Tauc gap": {"bar": "missed, with an error in a change of 23%, against a bar of 9% and 39% for predicting no change", "least_change_taken_as_resolved": "26%"}, "mean bond length": {"bar": "missed, with an error in a change of 2.7% among films, against a bar of 2% and 22% for predicting no change", "least_change_taken_as_resolved": "4%"}, "mean coordination number": {"bar": "missed, with an error in a change of 13% (15% among films), against a bar of 10% and 69% for predicting no change", "least_change_taken_as_resolved": "17%"}}}, "atoms_in_the_cell": {"B": 20, "Mg": 5, "O": 61, "Ti": 4, "Y": 12}, "density_g_per_cm3": 3.56, "youngs_modulus_gpa": 83.865, "mean_coordination": 4.78, "mean_bond_length_angstrom": 1.937, "formation_energy_ev_per_atom": -3.103, "static_dielectric_constant": 10.223, "refractive_index": 1.78, "tauc_gap_ev": 5.031, "bulk_modulus_gpa": 77.369, "shear_modulus_gpa": 31.783, "electronic_dielectric_constant": 3.094, "hse06_gap_between_levels_at_gamma_ev": 4.886, "failures": [], "structure_from_the_learned_potential": {"cubic_cell_side_angstrom": 10.62, "positions_angstrom": {"B": [[1.0, 7.794, 2.05], [10.324, 4.855, 8.412], [7.498, 3.321, 0.586], [1.805, 8.872, 3.824], [6.855, 7.22, 4.028], [3.059, 10.184, 2.275], [0.356, 0.676, 8.243], [9.835, 7.282, 9.264], [7.877, 4.656, 8.143], [8.287, 8.492, 6.92], [5.191, 2.58, 8.355], [2.722, 5.531, 6.332], [8.953, 1.097, 4.656], [5.599, 7.422, 1.372], [3.712, 6.419, 8.68], [8.626, 10.3, 8.606], [0.342, 5.401, 5.854], [3.788, 9.279, 8.235], [2.551, 2.888, 0.884], [3.397, 3.068, 5.454]], "Mg": [[2.784, 8.299, 10.435], [6.101, 9.722, 2.793], [7.485, 4.926, 2.944], [7.812, 5.531, 10.495], [6.758, 2.669, 5.78]], "O": [[7.219, 7.76, 7.271], [1.402, 6.235, 6.09], [7.034, 5.562, 8.674], [9.332, 8.02, 6.151], [0.718, 10.596, 7.149], [2.572, 8.722, 8.472], [10.431, 6.311, 8.516], [3.056, 4.951, 2.811], [6.087, 1.881, 7.519], [4.648, 9.439, 9.315], [10.317, 4.668, 6.859], [0.096, 2.548, 4.724], [10.356, 8.049, 2.495], [4.791, 7.049, 8.14], [7.663, 4.155, 6.893], [6.312, 3.709, 0.101], [8.412, 9.833, 7.339], [4.839, 6.864, 2.378], [2.004, 7.765, 3.031], [8.091, 2.128, 0.269], [2.872, 3.745, 10.5], [8.583, 1.777, 5.817], [6.712, 8.555, 4.275], [3.52, 6.477, 10.031], [8.828, 7.156, 10.184], [5.575, 4.286, 2.737], [6.21, 6.536, 0.488], [6.15, 6.212, 4.656], [1.158, 7.8, 0.725], [2.476, 4.079, 6.05], [4.376, 1.752, 9.096], [4.24, 10.5, 2.844], [7.873, 6.817, 3.206], [9.8, 0.034, 4.638], [8.314, 4.239, 1.274], [2.801, 2.432, 4.247], [0.649, 4.082, 9.038], [4.737, 3.585, 5.144], [9.945, 0.621, 1.05], [5.659, 0.992, 5.062], [4.148, 9.77, 6.995], [1.421, 8.97, 5.092], [1.26, 2.855, 1.389], [3.341, 1.898, 6.45], [8.994, 4.334, 8.915], [7.923, 9.865, 9.687], [2.907, 5.639, 7.831], [9.653, 0.653, 8.785], [2.927, 9.958, 0.947], [3.77, 6.038, 5.532], [10.482, 5.118, 4.619], [1.952, 10.131, 3.175], [1.178, 1.507, 8.933], [8.321, 1.475, 3.487], [3.607, 2.167, 1.405], [10.323, 8.547, 9.049], [6.285, 0.96, 1.794], [7.958, 3.881, 4.45], [8.138, 9.665, 2.127], [4.876, 3.869, 8.137], [5.688, 8.745, 1.084]], "Ti": [[8.232, 0.847, 1.783], [4.834, 0.785, 6.611], [9.299, 3.554, 5.499], [4.482, 5.492, 3.766]], "Y": [[4.559, 4.894, 0.724], [10.268, 2.442, 10.343], [0.824, 8.261, 7.14], [1.282, 0.714, 5.143], [2.591, 3.293, 8.367], [9.018, 8.651, 4.026], [1.287, 3.829, 3.402], [9.756, 9.111, 0.568], [6.481, 8.06, 9.354], [4.75, 0.449, 0.26], [5.766, 5.688, 6.781], [4.876, 2.128, 3.226]]}}, "structure_relaxed_by_dft": {"cubic_cell_side_angstrom": 10.626, "positions_angstrom": {"B": [[1.006, 7.792, 2.034], [10.332, 4.863, 8.425], [7.467, 3.299, 0.567], [1.811, 8.87, 3.818], [6.862, 7.23, 4.028], [3.073, 10.19, 2.272], [0.367, 0.671, 8.247], [9.854, 7.293, 9.275], [7.875, 4.672, 8.162], [8.281, 8.488, 6.921], [5.201, 2.602, 8.366], [2.718, 5.529, 6.346], [8.966, 1.112, 4.655], [5.606, 7.409, 1.385], [3.708, 6.428, 8.69], [8.635, 10.297, 8.608], [0.335, 5.404, 5.864], [3.797, 9.284, 8.226], [2.54, 2.885, 0.893], [3.397, 3.067, 5.464]], "Mg": [[2.777, 8.301, 10.44], [6.113, 9.724, 2.78], [7.48, 4.926, 2.942], [7.837, 5.541, 10.51], [6.753, 2.697, 5.789]], "O": [[7.204, 7.764, 7.274], [1.396, 6.238, 6.098], [7.028, 5.578, 8.699], [9.33, 8.006, 6.154], [0.734, 10.599, 7.148], [2.584, 8.709, 8.477], [10.453, 6.321, 8.526], [3.071, 4.921, 2.825], [6.089, 1.896, 7.518], [4.671, 9.467, 9.296], [10.313, 4.674, 6.873], [0.098, 2.545, 4.766], [10.371, 8.065, 2.488], [4.787, 7.069, 8.147], [7.666, 4.172, 6.907], [6.27, 3.667, 0.087], [8.42, 9.83, 7.34], [4.84, 6.846, 2.382], [2.018, 7.77, 3.014], [8.092, 2.119, 0.243], [2.87, 3.749, 10.518], [8.576, 1.794, 5.814], [6.732, 8.572, 4.272], [3.527, 6.483, 10.046], [8.843, 7.163, 10.196], [5.591, 4.276, 2.735], [6.227, 6.523, 0.5], [6.14, 6.231, 4.655], [1.153, 7.781, 0.704], [2.466, 4.074, 6.056], [4.381, 1.777, 9.111], [4.258, 10.5, 2.84], [7.881, 6.818, 3.205], [9.804, 0.039, 4.645], [8.276, 4.227, 1.267], [2.802, 2.417, 4.259], [0.647, 4.079, 9.045], [4.735, 3.608, 5.13], [9.955, 0.625, 1.051], [5.682, 1.014, 5.06], [4.135, 9.782, 6.978], [1.403, 8.963, 5.085], [1.242, 2.858, 1.395], [3.378, 1.913, 6.46], [8.995, 4.356, 8.94], [7.928, 9.859, 9.692], [2.906, 5.644, 7.842], [9.668, 0.642, 8.792], [2.94, 9.958, 0.94], [3.766, 6.034, 5.541], [10.484, 5.112, 4.626], [1.968, 10.138, 3.183], [1.191, 1.506, 8.938], [8.358, 1.5, 3.471], [3.589, 2.151, 1.416], [10.333, 8.565, 9.053], [6.294, 0.969, 1.796], [7.952, 3.897, 4.461], [8.142, 9.682, 2.127], [4.88, 3.892, 8.124], [5.693, 8.734, 1.083]], "Ti": [[8.234, 0.855, 1.779], [4.857, 0.783, 6.606], [9.294, 3.568, 5.517], [4.49, 5.471, 3.792]], "Y": [[4.554, 4.895, 0.747], [10.273, 2.443, 10.344], [0.825, 8.269, 7.139], [1.289, 0.705, 5.139], [2.599, 3.3, 8.386], [9.039, 8.656, 4.028], [1.288, 3.817, 3.413], [9.751, 9.127, 0.566], [6.476, 8.052, 9.376], [4.766, 0.464, 0.247], [5.777, 5.731, 6.787], [4.873, 2.133, 3.222]]}}, "run_times": ["melt and quench on the learned potential PET-MAD-S 1.6 (with VASP's single points, to correct its pressure), 6 runs (99 to 102 atoms): 5,230 to 7,485 s each on 4 vCPUs (AMD EPYC).", "r²SCAN+rVV10 relaxation in VASP, 6 runs (99 to 102 atoms): 316 to 1,251 s each on 16 vCPUs (AMD EPYC).", "r²SCAN response to a field in VASP, 4 runs (99 to 102 atoms): 980 to 2,741 s each on 16 vCPUs (AMD EPYC).", "r²SCAN+rVV10 force constants in VASP, 4 runs (99 to 102 atoms): 330 to 739 s each on 16 vCPUs (AMD EPYC, Intel Xeon).", "r²SCAN+rVV10 elastic constants in VASP, 6 runs (99 to 102 atoms): 673 to 1,253 s each on 16 vCPUs (AMD EPYC).", "HSE06 levels in VASP, 4 runs (99 to 102 atoms): 224 to 325 s each on 16 vCPUs (AMD EPYC).", "r²SCAN optical spectrum in VASP, 4 runs (99 to 102 atoms): 298 to 660 s each on 16 vCPUs (AMD EPYC, Intel Xeon)."]}